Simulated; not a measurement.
{"formula": "SrNbF6", "space_group": "C2", "property": "effective masses", "method": {"name": "r²SCAN without spin–orbit coupling or phonons, as the bare bands' conductivity masses, averaged over each edge's carriers at 300 K", "program": "The DFT code and BoltzTraP2 26.3.1"}, "notes": ["A carrier's mass is the harmonic mean over directions.", "The distance to the next band is the least at one k-point, among the states within 0.1 eV of the edge.", "The moments are held in their order, which a real crystal may have lost at 300 K. Another order, even of nearly the same energy, can halve or double a heavy mass.", "Values are capped at 50 mₑ. A heavier mass is only rough, and the interpolation's noise can make it far too light.", "The magnetic cell is 4 times as large as the crystal's primitive cell. That folds the bands, so the next band can be the same one, brought from another wavevector.", "The remaining notes are on the crystal's structure and ground state.", "r²SCAN can choose the wrong magnetic order, or give one to a crystal that really has none."], "caution": "Some of these results are doubtful; see the notes after them.", "values": {"electron_mass_mₑ": "over 50", "electron_masses_by_direction_mₑ": {"at 16° from the normal to the ab plane": "over 50", "at 16° from a": "over 50", "along b": "over 50"}, "electron_density_of_states_mass_mₑ": 36, "effective_density_of_conduction_states_at_300_K_per_cm3": 5.5e+21, "distance_to_the_next_conduction_band_of_its_spin_eV": 0.02, "hole_mass_mₑ": "over 50", "hole_masses_by_direction_mₑ": {"at 10° from [10−1]": "over 50", "along b": "over 50", "at 14° from [101]": "over 50"}, "hole_density_of_states_mass_mₑ": 32, "effective_density_of_valence_states_at_300_K_per_cm3": 4.5e+21, "distance_to_the_next_valence_band_of_its_spin_eV": 0.0}, "structure": {"cell": {"a": 4.993, "b": 10.192, "c": 5.372, "beta": 91.53}, "sites": [["Sr", "2a", 0, 0, 0], ["Nb", "2b", 0, 0.6788, 0.5], ["F", "4c", 0.1165, 0.8212, 0.2769], ["F", "4c", 0.1237, 0.5368, 0.2714], ["F", "4c", 0.1756, 0.1671, 0.2839]], "relaxed_in": "r²SCAN", "starting_structure": "a calculated one from the Alexandria database"}, "ground_state": {"method": "r²SCAN", "program": "dft", "energy_above_hull_meV_per_atom": 66, "magnetic_order": "antiferromagnetic", "kind_of_order_is_decided_in_this_method": false}, "notes_on_the_results": {"notes": ["Electrons: 410 mₑ at 16° from the normal to the ab plane, 2100 at 16° from a and 4200 along b, with a harmonic mean of 940. Their density-of-states mass, with all bands and valleys, is 36.5 mₑ. At the edge's own wavevector, the next band of its spin lies 0.03 eV higher. Among the states within 0.1 eV of the edge, that vertical distance falls to about 0.02 eV.", "Holes: 400 mₑ at 10° from [10−1], 980 along b and 1200 at 14° from [101], with a harmonic mean of 690. Their density-of-states mass, with all bands and valleys, is 31.8 mₑ. At the edge's own wavevector, the next band of its spin lies 0.02 eV lower. Among the states within 0.1 eV of the edge, that vertical distance falls to zero.", "The gap of these bands, 0.93 eV, is well under HSE06's, 2.47, so their edges may be other states than the real ones, or have other shapes.", "The interpolation failed our checks on a uniform k-mesh of 96 points, so these masses are from one of 300, with any finer points near the band edges.", "The remaining notes are on the crystal's structure and ground state.", "The crystal's relaxation began in space group P312 with 8 atoms in the primitive cell, and didn't keep that symmetry.", "The magnetic order is undecided, since the lowest states are too close to rank with confidence.", "The gap depends on the order: in r²SCAN and on the same k-points, another state, with a net moment of 1.0 μB per formula unit, has a gap that is 0.10 eV narrower.", "Without a U, the gap in r²SCAN of a compound with moments on an open d shell can be several times too narrow."], "on_the_method": {"known_error": "We have no test on magnets or on bands as narrow as its electrons' and holes', whose masses depend strongly on the functional, and whose real carriers often hop as small polarons."}}, "run_times": {"this_property": ["r²SCAN single point with band energies, 10 runs (32 atoms, 96 k-points, spin-polarised): from 40 s (bands at 1 k-point) to 5.9 min (bands at 320 k-points) on 16 vCPUs (AMD EPYC), summing to 29 min.", "BoltzTraP2, band interpolation and Boltzmann transport, 2 runs (32 atoms, 20 bands): 5 s (33 irreducible k-points) and 5 s (86 irreducible k-points) on 4 vCPUs (Intel Xeon).", "Together these used 7.8 vCPU-hours."]}}